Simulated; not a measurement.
{"formula": "Y2SiO5", "space_group": "C2/c", "property": "core-level binding energy in X-ray photoemission", "of": {"line": "Y 3d5/2"}, "method": {"name": "HSE06 without the valence electrons' spin–orbit coupling, with a core electron taken out of one atom in a supercell of 96 atoms, and the valence electrons relaxed (ΔSCF)", "program": "dft", "known_error": "In our tests without moments, this calculation in HSE06 put 15 measured lines of elements past Ti too low by 0.4 to 2.8 eV, so only differences between one element's crystals should be set against measurements."}, "notes": ["The hole leaves the supercell charged. The DFT code adds 0.58 eV for its periodic images, with the electrons' permittivity of 3.3 to 3.4 that it gives in r²SCAN.", "Counted from the valence band's top, an energy tells as much of that top as of the atom's charge, and a spectrum that is counted from the Fermi level would lie higher.", "The sites of Y are numbered as the structure lists them, and a value without a site is the mean over its atoms.", "The energies are the calculation's own, with no measured line to set their scale. In the supercell, the DFT code's search for a lower state of the electrons was off. Satellites, vibrations and surfaces are left out.", "The remaining notes are on the crystal's structure and ground state.", "The gap in r²SCAN is typically 20 to 30% too narrow, by our tests."], "structure": {"cell": {"a": 14.434, "b": 6.736, "c": 10.424, "beta": 122.21}, "sites": [["Y", "8f", 0.0366, 0.2446, 0.4652], ["Y", "8f", 0.1415, 0.1237, 0.8351], ["Si", "8f", 0.1814, 0.4094, 0.3076], ["O", "8f", 0.0179, 0.0955, 0.8976], ["O", "8f", 0.0896, 0.4984, 0.1419], ["O", "8f", 0.1191, 0.2131, 0.3203], ["O", "8f", 0.2037, 0.1465, 0.6752], ["O", "8f", 0.2005, 0.4322, 0.9375]], "relaxed_in": "r²SCAN", "starting_structure": "a measured one from the Crystallography Open Database"}, "values": {"binding_energy_from_the_valence_band_top_eV": 153.37, "binding_energy_from_the_valence_band_top_by_site_eV": {"Y1": 153.5, "Y2": 153.25}, "counted_from": "the valence band's top"}, "ground_state": {"method": "r²SCAN", "program": "dft", "energy_above_hull_meV_per_atom": 0, "magnetic_order": "none"}, "notes_on_the_results": {"notes": ["The same calculation in plain r²SCAN gives a mean of 155.40 eV. Part of that difference is the core's own, and alike in all of the element's crystals."]}, "run_times": {"this_property": ["HSE06 single point (32 atoms, 12 k-points): 58 s on 16 vCPUs (AMD EPYC).", "r²SCAN DFPT permittivity and Born charges with their ground state (32 atoms, 30 k-points): 5.3 min on 16 vCPUs (AMD EPYC).", "pydefect, image-charge correction: 2 s on 4 vCPUs (AMD EPYC).", "HSE06 ΔSCF core-level binding energy from a ground state and a spin-polarised core-hole run, 2 runs (96 atoms, 4 k-points): 45 to 54 min each on 32 vCPUs.", "r²SCAN single point (32 atoms, 12 k-points): 16 s on 4 vCPUs (Intel Xeon).", "r²SCAN ΔSCF core-level binding energy from a ground state and a spin-polarised core-hole run, 2 runs (96 atoms, 4 k-points): 65 s to 2.4 min each on 16 vCPUs (AMD EPYC).", "Together these used 55 vCPU-hours."]}}